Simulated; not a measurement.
{"formula": "TaCoSi", "space_group": "P2_1/m", "property": "optical response and colour of a metal", "method": {"name": "r²SCAN", "program": "dft", "known_error": "In our tests on 21 metals, its reflectance near 633 nm missed the measured one by 4 percentage points in the median, but by 19 to 28 in copper, TiN and AuAl₂, and in an earlier test by 38 in VN."}, "notes": ["The spectrum is that of independent particles, without local fields or spin–orbit coupling. The free electrons' damping isn't calculated, but taken as 0.1 eV. The transitions between bands are smeared by 0.1 eV, and their lifetimes, which would smooth peaks and dips, are left out.", "A reflectance is a flat surface's at normal incidence, and the colour is that of its mirror reflection in daylight. They and ε are means over polarisations. The film is free-standing and has that mean ε, and the sunlight is AM1.5G. The sphere is far smaller than the wavelength, and a value for a range is a mean over photon energy.", "The lowest plasmon is taken as the first energy at which ε₁ rises through zero with an ε₂ under 2, or under 5 if that zero is sharp. The strongest peak of energy loss can lie far higher. Over 8 eV ε₁ often grazes zero, so the plasmon can be many eV wide, and another zero could have counted. Its energy hasn't been tested against measurement.", "The remaining notes are on the crystal's structure and ground state.", "r²SCAN puts the magnetic metals Cr, Fe and Co too low in energy beside many of their compounds, so one that has been made can seem unstable, most of all where that element is among its competing phases."], "caution": "The crystal's structure or ground state is in some doubt; see the notes after the results.", "structure": {"cell": {"a": 6.14, "b": 3.646, "c": 10.516, "beta": 90.08}, "sites": [["Ta", "2e", 0.0146, 0.25, 0.2044], ["Ta", "2e", 0.5202, 0.25, 0.1209], ["Ta", "2e", 0.6534, 0.25, 0.4252], ["Co", "2e", 0.0091, 0.25, 0.5911], ["Co", "2e", 0.1417, 0.25, 0.9577], ["Co", "2e", 0.6448, 0.25, 0.7065], ["Si", "2e", 0.2251, 0.25, 0.4124], ["Si", "2e", 0.276, 0.25, 0.7479], ["Si", "2e", 0.7716, 0.25, 0.9218]], "relaxed_in": "r²SCAN", "starting_structure": "a calculated one from the Alexandria database"}, "values": {"unscreened_plasma_energy_of_free_electrons_eV": 1.64, "least_unscreened_plasma_energy_over_polarisations_eV": 1.07, "polarisation_of_plasmon_and_onset": "in the direction in which the crystal conducts best", "lowest_plasmon_eV": 21.9, "interband_onset_eV": null, "reflectance_percent": {"450 nm": 51, "550 nm": 54, "633 nm": 55, "650 nm": 56}, "permittivity_at_633_nm": {"ε1": 6.2, "ε2": 27}, "interband_ε2": {"0.5 eV": 37, "0.75 eV": 29, "1 eV": 29, "1.25 eV": 31, "1.5 eV": 33, "2 eV": 26, "3 eV": 17, "5 eV": 10}, "colour_CIELAB": {"L*": 78, "a*": 0, "b*": 2, "C*": 2}, "sunlight_absorbed_by_an_opaque_piece_percent": 45, "daylight_through_a_10_nm_film_percent": 18, "width_of_hyperbolic_range_eV": 0.0, "absorption_of_a_small_sphere_in_water_um2_per_um3": {"400 to 700 nm": 12, "700 to 1350 nm": 3.2}, "mean_interband_ε2_from_800_to_2500_nm": 31}, "ground_state": {"method": "r²SCAN", "program": "dft", "energy_above_hull_meV_per_atom": 43, "magnetic_order": "none"}, "notes_on_the_results": {"notes": ["The free electrons' plasma energy is 1.64 eV (2.3 along b, 1.3 at 30° from c and 1.1 at 31° from a). The plasmon is given for light polarised in the direction in which the crystal conducts best. That polarisation's ε₁ first rises through zero at 0.49 eV, but with an ε₂ of 53 that is too damped to count as a plasmon. The lowest zero that is sharp, or has little loss, is the plasmon at 21.90 eV.", "Up to 8 eV, the mean ε₂ of the transitions between bands has a local peak of 33 at 1.5 eV. For light polarised in the direction in which the crystal conducts best, the ε₂ of the transitions between bands is already over 1 at 0.3 eV, the lowest energy that is looked at, so no onset is given. A clear window, in which it stays under 1 just above the plasmon, is looked for only where the plasmon lies under 5 eV.", "At 633 nm, depending on the polarisation, the reflectance runs from 55 to 57%, a contrast of 3 points by the unrounded values.", "The absorption of a small sphere of it in water has no strong, clear peak between 0.5 and 5 eV, but rises to 43 μm² per μm³ by 5 eV. The sphere's plasmon needs ε₁ near −3.5 and a small ε₂.", "From 6.90 eV to 8 eV, the highest that is looked at, ε₁ is negative for one polarisation and positive for another, and that is the widest of several such stretches. But to count as hyperbolic it has to be larger in size than ε₂ in both, and no such range is 0.05 eV wide. Within that stretch it comes nearest at 7.46 eV, where ε is −2.0 + 9.6i along b and 1.8 + 8.6i at 18° from a.", "The remaining notes are on the crystal's structure and ground state.", "The crystal lies 43 meV per atom above another structure of this formula, one from the Materials Project in space group Pnma."]}, "run_times": {"this_property": ["r²SCAN single point with independent-particle optics (18 atoms, 240 k-points, 120-point k-mesh for the optics, 237 bands, k·p interpolation between the k-points): 64 s on 16 vCPUs (Intel Xeon)."]}}